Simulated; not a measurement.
{"formula": "ZrPd5Ge", "space_group": "P4/mmm", "property": "band gap", "method": {"name": "HSE06, without phonons or spin–orbit coupling", "program": "dft", "known_error": "In our tests HSE06 closed several narrow gaps, of up to 0.3 eV, and an optical one of 0.75 eV. A zero can also be false where the real crystal has a lower symmetry."}, "values": {"band_gap_eV": 0.0}, "structure": {"cell": {"a": 4.023, "c": 6.977}, "sites": [["Zr", "1a", 0, 0, 0], ["Pd", "1c", 0.5, 0.5, 0], ["Pd", "4i", 0, 0.5, 0.2834], ["Ge", "1d", 0.5, 0.5, 0.5]], "relaxed_in": "r²SCAN", "starting_structure": "a calculated one from the Alexandria database"}, "ground_state": {"method": "r²SCAN", "program": "dft", "energy_above_hull_meV_per_atom": 0, "band_gap_eV": 0.0, "magnetic_order": "none"}, "run_times": {"this_property": ["HSE06 single point with band energies (7 atoms, 128 k-points, bands at 4 k-points): 48 s on 16 vCPUs (Intel Xeon)."]}}